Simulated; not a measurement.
{"material": "Cu₂As on Ge(111)", "family": "metallic compounds on silicon and germanium", "design": {"semiconductor": "Ge", "face": "(111)", "contact": "Cu2As"}, "name": "Cu₂As on Ge(111)", "semiconductor": "Ge", "semiconductor_face": "(111)", "contact": "Cu2As", "contact_structure": "relaxed from COD 1527863", "contact_space_group": "P4/nmm", "spin": "none, so any magnetic order is left out", "terminating_element": null, "segregated_element": null, "method": "Periodic cells of alternating semiconductor and contact, each with two interfaces and its own orientation of the contact, which takes the strain. The learned potential PET-MAD chose each cell's endings and arrangement. Our DFT code then relaxed all but the semiconductor's middle in r²SCAN (PAW, 480 eV). A barrier joins r²SCAN's Fermi level to the bulk's HSE06 band edges through the electrostatic potential in that middle, with spin–orbit coupling in the valence edge. It and the interface energy are means of the cell's two interfaces. The interface energy is against the bulk semiconductor and the strained contact, whose strain energy is the learned potential's, at the chemical potentials given, which are in the middle of any range that is left free, and against the pure element for any added atoms. That with no reservoir has each cell at the potentials that favour it least, of those that the two crystals allow. A relaxation has settled once its forces are under 0.12 eV/Å and the next step promises under 0.03 eV, or once they are under 0.35 eV/Å and two steps have gained under 0.03 eV.", "check_against_measurements": {"summary": "This method failed its comparison with measurements on such contacts. Against published barriers of 12 compound contacts on Si and Ge, half of them sputtered nitrides and most with one reading, it was 0.30 eV off (root mean square). The difference between two contacts was 0.36 eV off, which is worse than the 0.26 eV of predicting none, and had the right sign in only 7 of 18 pairs that differ by 0.2 eV or more. Three of the nitrides, including the worst miss, had an amorphous layer at the interface, which the calculation lacks, but it fails without them too. SiGe and interface energies are unchecked. So these values are this method's, and aren't known to be a real contact's.", "properties": {}}, "known_limit": "In the comparison with measurements, six of the seven contacts on Ge whose electron barriers were calculated under 0.35 eV measure 0.49 to 0.60 eV. So a low calculated electron barrier on Ge, or a high one for holes, is probably not a real contact's.", "notes": ["arsenic's chemical potential is against its layers as r²SCAN relaxed them, which lie much further apart than in grey arsenic", "every interface is clean and at 0 K; the search lets the outer 3 to 4 Å of each crystal mix, which for a reactive metal can take up most or all of the contact, as that may be only 11 Å thick", "the search is short and can miss the lowest arrangement, and the barriers have no image lowering or band bending", "the k-mesh is shifted to leave out the zone's centre, so states at a band's very edge aren't sampled; a negative barrier means that the Fermi level lies in the band, and its size is rough", "VASP supplied the band edges' small steps from the k-mesh to the true extrema, and the spin–orbit shift"], "electron_barrier_eV": 0.46, "hole_barrier_eV": 0.2, "hse06_band_gap_eV": 0.65, "interface_energy_J_per_m2": 0.12, "interface_energy_with_no_reservoir_J_per_m2": 0.12, "values_are": "means over the cells", "cells_without_a_result": 0, "barrier_standard_error_eV": 0.1, "barrier_standard_error_is": "from the 0.14 eV by which such a contact's cells usually scatter", "chemical_potentials_against_the_elements_eV": {"Ge": 0.0, "Cu": 0.01, "As": 0.01}, "cells": [{"contact_face": "(101)", "contact_strains_percent": [6.2, -0.4], "area_angstrom2": 55.8, "formula": "As20Cu35Ge64", "electron_barrier_eV": 0.43, "hole_barrier_eV": 0.22, "interface_energy_J_per_m2": 0.13, "k_mesh": [4, 4, 1], "largest_force_eV_per_angstrom": 0.052, "relaxation_settled": true, "thickest_mixed_layer_angstrom": 0.0, "contact_atoms": 55, "contact_atoms_over_3.6_angstrom_from_the_semiconductors": 45, "structure_from_the_learned_potential": {"lattice_angstrom": [[8.027, 0.0, 0.0], [-4.013, 6.951, 0.0], [-0.473, -2.328, 41.312]], "species": ["As", "As", "Cu", "Cu", "Cu", "Cu", "Cu", "Cu", "Cu", "Cu", "Cu", "As", "As", "As", "As", "Ge", "Ge", "Ge", "Ge", "Ge", "Ge", "Ge", "Ge", "Ge", "Ge", "Ge", "Ge", "Ge", "Ge", "Ge", "Ge", "Ge", "Ge", "Ge", "Ge", "Ge", "Ge", "Ge", "Ge", "Ge", "Ge", "Ge", "Ge", "Ge", "Ge", "Ge", "Ge", "Ge", "Ge", "Ge", "Ge", "Ge", "Ge", "Ge", "Ge", "Ge", "Ge", "Ge", "Ge", "Ge", "Ge", "Ge", "Ge", "Ge", "Ge", "Ge", "Ge", "Ge", "Ge", "Ge", "Ge", "Ge", "Ge", "Ge", "Ge", "Ge", "Ge", "Ge", "Ge", "As", "As", "As", "As", "Cu", "Cu", "Cu", "Cu", "Cu", "Cu", "Cu", "Cu", "As", "As", "As", "As", "Cu", "Cu", "Cu", "Cu", "Cu", "Cu", "Cu", "Cu", "Cu", "Cu", "As", "As", "As", "As", "Cu", "Cu", "Cu", "Cu", "Cu", "Cu", "Cu", "Cu", "As", "As"], "cartesian_positions_angstrom": [[2.249, 3.222, -17.548], [6.297, 3.417, -17.238], [2.402, 5.668, -16.872], [-1.694, 6.008, -16.877], [5.958, 1.466, -15.709], [4.498, 4.389, -15.561], [-0.258, 4.501, -15.354], [3.952, 6.881, -15.283], [0.043, 6.948, -15.102], [2.066, 3.586, -15.174], [1.973, 1.184, -14.854], [4.034, 2.337, -14.376], [-0.074, 2.298, -14.449], [1.983, 5.814, -14.342], [-2.028, 5.802, -14.281], [4.039, 2.332, -11.931], [-0.011, 2.31, -11.98], [2.036, 5.776, -11.891], [-1.984, 5.794, -11.841], [2.003, 3.449, -11.11], [4.05, 0.015, -11.084], [6.04, 3.465, -11.072], [0.011, 0.014, -11.081], [2.007, 3.468, -8.636], [0.01, 6.955, -8.619], [-4.008, 6.955, -8.617], [-1.998, 3.471, -8.611], [0.008, 4.635, -7.789], [4.014, 4.631, -7.794], [2.013, 1.158, -7.787], [6.026, 1.157, -7.781], [2.007, 1.158, -5.325], [0.0, 4.634, -5.325], [6.02, 1.158, -5.325], [4.013, 4.634, -5.325], [4.013, 2.317, -4.506], [2.007, 5.793, -4.506], [0.0, 2.317, -4.506], [-2.007, 5.793, -4.506], [4.013, 2.317, -2.048], [2.007, 5.793, -2.048], [0.0, 2.317, -2.048], [-2.007, 5.793, -2.048], [-2.007, 3.476, -1.229], [-4.013, 6.951, -1.229], [2.007, 3.476, -1.229], [0.0, 6.951, -1.229], [6.02, 3.476, 1.229], [4.013, 6.951, 1.229], [2.007, 3.476, 1.229], [0.0, 6.951, 1.229], [0.0, 4.634, 2.048], [2.007, 1.158, 2.048], [4.013, 4.634, 2.048], [6.02, 1.158, 2.048], [0.0, 4.634, 4.506], [2.007, 1.158, 4.506], [4.013, 4.634, 4.506], [6.02, 1.158, 4.506], [2.007, 5.793, 5.325], [4.013, 2.317, 5.325], [-2.007, 5.793, 5.325], [0.0, 2.317, 5.325], [-0.005, 2.316, 7.784], [2.005, 5.791, 7.791], [-2.011, 5.788, 7.786], [4.012, 2.319, 7.788], [-0.007, 6.952, 8.61], [2.0, 3.469, 8.619], [-2.006, 3.474, 8.628], [4.013, 6.953, 8.623], [-0.026, 6.959, 11.07], [4.006, 6.964, 11.09], [-2.014, 3.475, 11.095], [1.981, 3.463, 11.084], [3.986, 4.636, 11.864], [5.992, 1.144, 11.902], [1.999, 1.157, 11.953], [-0.006, 4.654, 11.916], [4.044, 4.596, 14.304], [6.021, 1.128, 14.342], [2.057, 1.14, 14.415], [0.034, 4.659, 14.365], [0.06, 2.293, 14.82], [3.961, 6.832, 15.115], [2.074, 3.634, 15.271], [-2.006, 3.494, 14.953], [4.051, 2.07, 15.407], [-1.728, 5.918, 15.513], [1.402, 6.143, 15.737], [3.596, 5.044, 16.897], [3.693, 7.386, 17.487], [-0.359, 7.25, 17.257], [5.723, 3.691, 17.353], [1.556, 3.912, 17.671], [3.628, 2.684, 17.89], [-0.375, 2.686, 18.231], [-2.322, 5.94, 18.135], [1.632, 6.293, 18.361], [5.579, 1.847, 19.19], [1.673, 1.418, 18.631], [-0.306, 4.818, 19.444], [3.474, 4.789, 19.448], [-0.415, 7.235, 19.806], [3.532, 7.259, 20.02], [-0.487, 2.726, 20.773], [3.582, 2.63, 20.583], [-2.456, 5.852, 20.626], [1.52, 5.89, 20.863], [1.552, 1.304, 21.293], [5.615, 1.236, 21.634], [5.567, 3.794, 21.942], [1.736, 3.768, 22.031], [-0.54, 6.729, 22.346], [3.684, 6.963, 22.66], [3.815, 2.268, 23.124], [-0.195, 2.452, 23.286], [-0.042, 4.857, 23.786], [3.833, 4.742, 23.578]]}, "structure_relaxed_in_r2scan": {"lattice_angstrom": [[8.027, 0.0, 0.0], [-4.013, 6.951, 0.0], [-0.531, -2.326, 41.316]], "species": ["As", "As", "Cu", "Cu", "Cu", "Cu", "Cu", "Cu", "Cu", "Cu", "Cu", "As", "As", "As", "As", "Ge", "Ge", "Ge", "Ge", "Ge", "Ge", "Ge", "Ge", "Ge", "Ge", "Ge", "Ge", "Ge", "Ge", "Ge", "Ge", "Ge", "Ge", "Ge", "Ge", "Ge", "Ge", "Ge", "Ge", "Ge", "Ge", "Ge", "Ge", "Ge", "Ge", "Ge", "Ge", "Ge", "Ge", "Ge", "Ge", "Ge", "Ge", "Ge", "Ge", "Ge", "Ge", "Ge", "Ge", "Ge", "Ge", "Ge", "Ge", "Ge", "Ge", "Ge", "Ge", "Ge", "Ge", "Ge", "Ge", "Ge", "Ge", "Ge", "Ge", "Ge", "Ge", "Ge", "Ge", "As", "As", "As", "As", "Cu", "Cu", "Cu", "Cu", "Cu", "Cu", "Cu", "Cu", "As", "As", "As", "As", "Cu", "Cu", "Cu", "Cu", "Cu", "Cu", "Cu", "Cu", "Cu", "Cu", "As", "As", "As", "As", "Cu", "Cu", "Cu", "Cu", "Cu", "Cu", "Cu", "Cu", "As", "As"], "cartesian_positions_angstrom": [[2.282, 3.201, -17.561], [6.316, 3.362, -17.275], [2.445, 5.643, -16.852], [-1.685, 5.958, -16.885], [5.938, 1.432, -15.728], [4.571, 4.365, -15.586], [-0.249, 4.53, -15.322], [3.96, 6.876, -15.27], [0.012, 6.956, -15.046], [2.072, 3.598, -15.183], [1.965, 1.197, -14.746], [4.032, 2.352, -14.364], [-0.082, 2.307, -14.446], [1.968, 5.825, -14.329], [-2.042, 5.808, -14.256], [4.037, 2.336, -11.922], [-0.013, 2.312, -11.983], [2.03, 5.78, -11.881], [-1.989, 5.79, -11.819], [2.002, 3.45, -11.104], [4.043, 0.019, -11.076], [6.04, 3.461, -11.056], [0.005, 0.018, -11.072], [2.009, 3.466, -8.63], [0.01, 6.954, -8.611], [-4.008, 6.952, -8.608], [-1.993, 3.469, -8.599], [0.011, 4.634, -7.79], [4.015, 4.629, -7.796], [2.012, 1.157, -7.787], [6.026, 1.156, -7.78], [2.007, 1.158, -5.325], [0.0, 4.634, -5.325], [6.02, 1.158, -5.325], [4.013, 4.634, -5.325], [4.013, 2.317, -4.506], [2.007, 5.793, -4.506], [0.0, 2.317, -4.506], [-2.007, 5.793, -4.506], [4.013, 2.317, -2.048], [2.007, 5.793, -2.048], [0.0, 2.317, -2.048], [-2.007, 5.793, -2.048], [-2.007, 3.476, -1.229], [-4.013, 6.951, -1.229], [2.007, 3.476, -1.229], [0.0, 6.951, -1.229], [6.02, 3.476, 1.229], [4.013, 6.951, 1.229], [2.007, 3.476, 1.229], [0.0, 6.951, 1.229], [0.0, 4.634, 2.048], [2.007, 1.158, 2.048], [4.013, 4.634, 2.048], [6.02, 1.158, 2.048], [0.0, 4.634, 4.506], [2.007, 1.158, 4.506], [4.013, 4.634, 4.506], [6.02, 1.158, 4.506], [2.007, 5.793, 5.325], [4.013, 2.317, 5.325], [-2.007, 5.793, 5.325], [0.0, 2.317, 5.325], [-0.005, 2.317, 7.785], [2.003, 5.794, 7.792], [-2.014, 5.791, 7.789], [4.011, 2.323, 7.789], [-0.011, 6.957, 8.601], [1.997, 3.474, 8.611], [-2.006, 3.476, 8.619], [4.008, 6.957, 8.615], [-0.018, 6.966, 11.059], [4.009, 6.968, 11.082], [-2.007, 3.48, 11.09], [1.988, 3.468, 11.076], [3.994, 4.641, 11.861], [6.0, 1.153, 11.9], [2.004, 1.16, 11.946], [0.002, 4.662, 11.899], [4.058, 4.594, 14.305], [6.037, 1.121, 14.34], [2.071, 1.147, 14.4], [0.051, 4.661, 14.343], [0.073, 2.297, 14.722], [3.998, 6.84, 15.123], [2.072, 3.639, 15.265], [-1.98, 3.498, 14.928], [4.065, 2.109, 15.367], [-1.69, 5.923, 15.5], [1.348, 6.184, 15.715], [3.557, 5.05, 16.863], [3.705, 7.357, 17.519], [-0.339, 7.272, 17.281], [5.733, 3.674, 17.345], [1.539, 3.87, 17.685], [3.615, 2.705, 17.837], [-0.395, 2.651, 18.252], [-2.301, 5.926, 18.086], [1.623, 6.287, 18.362], [5.526, 1.852, 19.177], [1.686, 1.395, 18.666], [-0.251, 4.812, 19.403], [3.47, 4.807, 19.417], [-0.388, 7.22, 19.86], [3.513, 7.29, 20.047], [-0.52, 2.775, 20.795], [3.516, 2.644, 20.551], [-2.44, 5.812, 20.589], [1.556, 5.868, 20.894], [1.528, 1.289, 21.302], [5.55, 1.225, 21.597], [5.501, 3.774, 21.922], [1.746, 3.747, 22.052], [-0.56, 6.702, 22.374], [3.662, 6.966, 22.652], [3.807, 2.254, 23.148], [-0.214, 2.439, 23.31], [-0.093, 4.829, 23.814], [3.802, 4.745, 23.568]]}}, {"contact_face": "(101)", "contact_strains_percent": [6.2, -0.4], "area_angstrom2": 55.8, "formula": "As20Cu33Ge64", "electron_barrier_eV": 0.48, "hole_barrier_eV": 0.17, "interface_energy_J_per_m2": 0.11, "rough_electron_barriers_at_the_semiconductors_upper_and_lower_faces_from_the_field_in_its_middle_eV": [0.53, 0.43], "k_mesh": [4, 4, 1], "largest_force_eV_per_angstrom": 0.039, "relaxation_settled": true, "thickest_mixed_layer_angstrom": 0.0, "contact_atoms": 53, "contact_atoms_over_3.6_angstrom_from_the_semiconductors": 45, "structure_from_the_learned_potential": {"lattice_angstrom": [[8.027, 0.0, 0.0], [-4.013, 6.951, 0.0], [-1.293, 1.084, 41.162]], "species": ["As", "As", "Cu", "Cu", "Cu", "Cu", "Cu", "Cu", "Cu", "Cu", "Cu", "As", "As", "As", "As", "Ge", "Ge", "Ge", "Ge", "Ge", "Ge", "Ge", "Ge", "Ge", "Ge", "Ge", "Ge", "Ge", "Ge", "Ge", "Ge", "Ge", "Ge", "Ge", "Ge", "Ge", "Ge", "Ge", "Ge", "Ge", "Ge", "Ge", "Ge", "Ge", "Ge", "Ge", "Ge", "Ge", "Ge", "Ge", "Ge", "Ge", "Ge", "Ge", "Ge", "Ge", "Ge", "Ge", "Ge", "Ge", "Ge", "Ge", "Ge", "Ge", "Ge", "Ge", "Ge", "Ge", "Ge", "Ge", "Ge", "Ge", "Ge", "Ge", "Ge", "Ge", "Ge", "Ge", "Ge", "As", "As", "As", "As", "Cu", "Cu", "Cu", "Cu", "Cu", "Cu", "Cu", "Cu", "As", "As", "As", "As", "Cu", "Cu", "Cu", "Cu", "Cu", "Cu", "Cu", "Cu", "As", "As", "As", "As", "Cu", "Cu", "Cu", "Cu", "Cu", "Cu", "Cu", "Cu", "As", "As"], "cartesian_positions_angstrom": [[2.04, 0.947, -17.536], [3.931, 4.433, -17.352], [1.695, 5.669, -16.847], [-0.083, 2.034, -16.768], [5.758, 3.722, -15.756], [4.018, 6.494, -15.56], [2.31, 3.66, -15.42], [6.134, 1.223, -15.207], [0.002, 4.572, -15.113], [1.934, 1.197, -15.126], [0.033, 6.985, -14.871], [4.081, 2.385, -14.45], [-2.01, 5.794, -14.399], [2.055, 5.818, -14.298], [0.039, 2.354, -14.283], [4.038, 2.338, -11.981], [-2.009, 5.787, -11.947], [2.006, 5.787, -11.853], [0.009, 2.304, -11.852], [-0.014, 6.974, -11.111], [-3.999, 6.933, -11.066], [2.034, 3.459, -11.083], [6.022, 3.483, -11.087], [-0.002, 6.962, -8.639], [2.017, 3.474, -8.618], [-4.005, 6.952, -8.607], [-2.003, 3.48, -8.622], [0.006, 4.642, -7.796], [6.02, 1.161, -7.791], [2.012, 1.161, -7.783], [4.019, 4.634, -7.783], [2.007, 1.158, -5.325], [0.0, 4.634, -5.325], [6.02, 1.158, -5.325], [4.013, 4.634, -5.325], [4.013, 2.317, -4.506], [2.007, 5.793, -4.506], [0.0, 2.317, -4.506], [-2.007, 5.793, -4.506], [4.013, 2.317, -2.048], [2.007, 5.793, -2.048], [0.0, 2.317, -2.048], [-2.007, 5.793, -2.048], [-2.007, 3.476, -1.229], [-4.013, 6.951, -1.229], [2.007, 3.476, -1.229], [0.0, 6.951, -1.229], [6.02, 3.476, 1.229], [4.013, 6.951, 1.229], [2.007, 3.476, 1.229], [0.0, 6.951, 1.229], [0.0, 4.634, 2.048], [2.007, 1.158, 2.048], [4.013, 4.634, 2.048], [6.02, 1.158, 2.048], [0.0, 4.634, 4.506], [2.007, 1.158, 4.506], [4.013, 4.634, 4.506], [6.02, 1.158, 4.506], [2.007, 5.793, 5.325], [4.013, 2.317, 5.325], [-2.007, 5.793, 5.325], [0.0, 2.317, 5.325], [-0.006, 2.316, 7.783], [-2.01, 5.792, 7.79], [2.002, 5.793, 7.784], [4.009, 2.315, 7.791], [-2.008, 3.473, 8.622], [4.012, -0.004, 8.625], [1.996, 3.477, 8.616], [-0.009, 0.002, 8.619], [8.007, 0.009, 11.081], [6.015, 3.471, 11.086], [1.988, 3.483, 11.078], [4.009, -0.005, 11.088], [4.005, 4.636, 11.879], [2.001, 1.16, 11.88], [6.0, 1.162, 11.941], [-0.017, 4.636, 11.939], [4.071, 4.61, 14.313], [2.064, 1.136, 14.318], [5.982, 1.177, 14.409], [-0.031, 4.647, 14.408], [2.194, 3.376, 15.084], [-3.83, 6.85, 15.067], [2.019, 5.786, 14.91], [0.012, 2.308, 14.909], [5.94, 3.525, 15.251], [3.925, 0.034, 15.248], [-1.961, 5.767, 16.632], [4.078, 2.286, 16.604], [2.086, 3.473, 17.487], [-1.84, 3.36, 17.623], [0.179, 6.824, 17.621], [-3.983, 6.944, 17.464], [4.256, 4.579, 18.348], [2.241, 1.083, 18.307], [0.106, 2.303, 18.442], [2.104, 5.772, 18.537], [-1.521, 5.504, 19.062], [4.49, 2.009, 19.04], [-3.555, 7.131, 19.878], [2.52, 3.652, 19.946], [0.407, 4.955, 20.45], [6.381, 1.418, 20.463], [4.719, 4.812, 20.791], [2.629, 1.324, 20.759], [2.579, 5.925, 21.288], [0.462, 2.562, 21.154], [-1.825, 3.366, 22.021], [0.335, 6.996, 21.855], [-3.197, 6.901, 22.331], [2.638, 3.362, 22.46], [6.543, 0.93, 22.983], [0.427, 4.492, 22.991], [-1.697, 5.525, 23.606], [4.429, 2.106, 23.498]]}, "structure_relaxed_in_r2scan": {"lattice_angstrom": [[8.027, 0.0, 0.0], [-4.013, 6.951, 0.0], [-1.315, 1.1, 41.158]], "species": ["As", "As", "Cu", "Cu", "Cu", "Cu", "Cu", "Cu", "Cu", "Cu", "Cu", "As", "As", "As", "As", "Ge", "Ge", "Ge", "Ge", "Ge", "Ge", "Ge", "Ge", "Ge", "Ge", "Ge", "Ge", "Ge", "Ge", "Ge", "Ge", "Ge", "Ge", "Ge", "Ge", "Ge", "Ge", "Ge", "Ge", "Ge", "Ge", "Ge", "Ge", "Ge", "Ge", "Ge", "Ge", "Ge", "Ge", "Ge", "Ge", "Ge", "Ge", "Ge", "Ge", "Ge", "Ge", "Ge", "Ge", "Ge", "Ge", "Ge", "Ge", "Ge", "Ge", "Ge", "Ge", "Ge", "Ge", "Ge", "Ge", "Ge", "Ge", "Ge", "Ge", "Ge", "Ge", "Ge", "Ge", "As", "As", "As", "As", "Cu", "Cu", "Cu", "Cu", "Cu", "Cu", "Cu", "Cu", "As", "As", "As", "As", "Cu", "Cu", "Cu", "Cu", "Cu", "Cu", "Cu", "Cu", "As", "As", "As", "As", "Cu", "Cu", "Cu", "Cu", "Cu", "Cu", "Cu", "Cu", "As", "As"], "cartesian_positions_angstrom": [[2.084, 0.936, -17.544], [3.958, 4.416, -17.352], [1.714, 5.658, -16.859], [-0.022, 1.995, -16.754], [5.748, 3.762, -15.737], [4.057, 6.488, -15.594], [2.316, 3.644, -15.424], [6.172, 1.228, -15.191], [0.044, 4.593, -15.09], [1.974, 1.193, -15.095], [0.084, 6.982, -14.782], [4.115, 2.388, -14.436], [-1.973, 5.799, -14.384], [2.104, 5.816, -14.28], [0.084, 2.364, -14.277], [4.032, 2.323, -11.976], [-2.009, 5.774, -11.938], [2.006, 5.772, -11.846], [0.012, 2.29, -11.849], [-0.014, 6.961, -11.101], [-4.0, 6.921, -11.055], [2.034, 3.446, -11.069], [6.019, 3.468, -11.081], [0.008, 6.944, -8.625], [2.029, 3.457, -8.605], [-3.996, 6.934, -8.596], [-1.994, 3.463, -8.612], [0.013, 4.627, -7.795], [6.027, 1.148, -7.79], [2.019, 1.146, -7.781], [4.026, 4.621, -7.781], [2.007, 1.158, -5.325], [0.0, 4.634, -5.325], [6.02, 1.158, -5.325], [4.013, 4.634, -5.325], [4.013, 2.317, -4.506], [2.007, 5.793, -4.506], [0.0, 2.317, -4.506], [-2.007, 5.793, -4.506], [4.013, 2.317, -2.048], [2.007, 5.793, -2.048], [0.0, 2.317, -2.048], [-2.007, 5.793, -2.048], [-2.007, 3.476, -1.229], [-4.013, 6.951, -1.229], [2.007, 3.476, -1.229], [0.0, 6.951, -1.229], [6.02, 3.476, 1.229], [4.013, 6.951, 1.229], [2.007, 3.476, 1.229], [0.0, 6.951, 1.229], [0.0, 4.634, 2.048], [2.007, 1.158, 2.048], [4.013, 4.634, 2.048], [6.02, 1.158, 2.048], [0.0, 4.634, 4.506], [2.007, 1.158, 4.506], [4.013, 4.634, 4.506], [6.02, 1.158, 4.506], [2.007, 5.793, 5.325], [4.013, 2.317, 5.325], [-2.007, 5.793, 5.325], [0.0, 2.317, 5.325], [-0.0, 2.319, 7.783], [-2.013, 5.797, 7.788], [2.005, 5.794, 7.785], [4.01, 2.319, 7.788], [-2.009, 3.478, 8.598], [4.008, 0.002, 8.601], [2.0, 3.48, 8.605], [-0.009, 0.007, 8.608], [8.026, 0.005, 11.073], [6.029, 3.472, 11.057], [2.011, 3.476, 11.068], [4.019, -0.007, 11.062], [4.025, 4.632, 11.874], [2.016, 1.156, 11.883], [6.011, 1.163, 11.907], [-0.0, 4.633, 11.906], [4.048, 4.626, 14.317], [2.051, 1.162, 14.327], [5.992, 1.196, 14.374], [-0.03, 4.667, 14.375], [2.153, 3.417, 15.067], [-3.857, 6.881, 15.04], [2.005, 5.819, 14.767], [-0.003, 2.34, 14.81], [5.944, 3.556, 15.212], [3.936, 0.056, 15.214], [-2.032, 5.848, 16.574], [4.006, 2.36, 16.528], [2.025, 3.537, 17.474], [-1.919, 3.433, 17.613], [0.116, 6.901, 17.615], [-4.056, 7.019, 17.438], [4.18, 4.648, 18.316], [2.169, 1.129, 18.272], [0.034, 2.365, 18.391], [2.028, 5.843, 18.566], [-1.577, 5.578, 19.039], [4.42, 2.086, 19.014], [-3.669, 7.199, 19.863], [2.434, 3.696, 19.936], [0.31, 4.996, 20.489], [6.256, 1.442, 20.51], [4.679, 4.836, 20.744], [2.566, 1.334, 20.714], [2.538, 5.934, 21.273], [0.38, 2.592, 21.141], [-1.925, 3.388, 22.061], [0.287, 7.046, 21.849], [-3.215, 6.936, 22.285], [2.584, 3.381, 22.428], [6.502, 0.938, 23.009], [0.365, 4.509, 23.006], [-1.756, 5.537, 23.62], [4.381, 2.15, 23.509]]}}], "run_times": ["structure search with the learned potential PET-MAD, 2 runs (117 to 119 atoms): 683 to 867 s each on 16 vCPUs (AMD EPYC).", "r²SCAN relaxation in our DFT code, 2 runs (117 to 119 atoms): 289 to 932 s each on 16 vCPUs (Intel Xeon).", "r²SCAN single point in our DFT code (119 atoms): 740 s on 16 vCPUs (AMD EPYC).", "r²SCAN single point in our DFT code (117 atoms): 242 s on 16 vCPUs (Intel Xeon)."]}